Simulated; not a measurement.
{"property": "core-level binding energies and their shifts (XPS)", "surface": "fluorinated α-Al₂O₃(1-102), with 8.2 terminal F and 8.2 bridging F per nm²", "species": "HfCl4 (hafnium tetrachloride), after a reaction on the surface. It is split into Cl3Hf (bonded to the surface's F) and Cl (bonded to the surface's Al). Within the adsorbate 1 Hf–Cl bond opened. Within the slab 3 Al–O and 1 Al–F bonds opened and 1 Al–F bond formed.", "structure_from": "r²SCAN+rVV10 in our DFT code relaxed it, after a search with a learned potential. That search was for the whole adsorbate and met this product on the way, so other products may lie lower, and the barrier to it wasn't calculated. In that functional it lies at -2.08 eV from the clean slab and the free adsorbate.", "series": ["Core levels of the products of the adsorption of the compounds MCl4 on fluorinated α-Al₂O₃(1-102), with 8.2 terminal F and 8.2 bridging F per nm², changing the central atom M", "Core levels of the products of the adsorption of HfCl4 on α-Al₂O₃(1-102), changing how the surface is ended"], "slab": "The slab was cut from the bulk crystal, with 3 layers of five planes, of which the lowest is held. Some of the top layer's O were each exchanged for two F, at places that were sought with the learned potential PET-MAD and ranked in r²SCAN+rVV10. Its back has the same ending, which is held too. Here its cell has 40 F, 60 Al, 70 O, Hf and 4 Cl in all, on 1.22 nm², which makes 0.82 of the added species per nm². The clean face is metastable, as a rearranged form of a slab of 170 atoms lies about 1.6 eV lower in r²SCAN+rVV10.", "definition": "A binding energy is the energy that takes one electron out of that atom's core shell, with the other electrons relaxed and the nuclei held, as in the main line of an X-ray photoelectron spectrum (XPS). It counts from the clean face's vacuum level, with the substrate's own lines held where they are on the clean face, as spectra are aligned in practice. A measured spectrum counts from the sample's Fermi level, and so lies several eV lower, so it's the distances between the lines here, the substrate's included, that compare with one. A shift is this line less the other, so that a positive one is a higher binding energy. Its initial-state part is the change in the depth of the shell's Kohn–Sham level without a hole, and its final-state part is the rest, which is negative where the hole is better screened. Satellites, multiplets and vibrations are left out.", "method": "Plane-wave PAW DFT in VASP 6.6.1, in r²SCAN, HSE06 and PBEsol, all on that one structure, with a cutoff of 450 eV, real-space projectors, Gaussian smearing of 0.05 eV, the Γ point, and the Coulomb kernel cut off across the vacuum. The PAW files are F, Al_GW, O, Hf_sv_GW and Cl_GW. Each energy is the difference of two self-consistent total energies, with and without the hole (ΔSCF). The hole is spherical and has no spin, and the rest of the core is frozen. The runs have no spin. The electron leaves the slab. Our own classical correction turns the thin slab, with a hole in every cell, into a thick solid with one hole. It treats the hole as a charge in a layered dielectric (after Komsa and Pasquarello, Phys. Rev. Lett. 110, 095505, 2013), whose permittivity is the slab's own answer to a field in r²SCAN. With a hole the bands' fillings are held, with few or no empty bands, so VASP's warnings of too few bands and of their order are expected. The energy is minimised until a step gains under 3 meV, or for at most 16 steps (twice, if those still gain over 30), in PBEsol from the ground state's orbitals, and then in each other functional from the last one's. That aims at the state which grows out of the ground state, though where the hole pulls an empty level down, electrons can drift into it. Charges are Bader's, from critic2, and count the hole's own. They're only a rough guide to a shift, since a hole makes its atom's basin swell, and the border between two atoms of one element moves easily. So a species' gain of Bader electrons overstates what the hole draws from the slab, most of all where its atom is bonded to the surface. A bond here is a distance within about 0.4 Å of the sum of two covalent radii.", "scale": "The calculation gives only differences, so each functional is made to match one measured line of each element, which no shift depends on: Hf 4f7/2 at 14.2 eV from the Fermi level in hafnium (as given by the X-Ray Data Booklet), with HSE06 made to match r²SCAN on HfCl4 gas instead; Cl 2p3/2 at 207.39 eV in HCl gas (as given by Beach, 1985); Al 2p3/2 at 72.7 eV from the Fermi level in aluminium (as given by Preobrajenski et al., 2021), with HSE06 made to match r²SCAN on AlCl3 gas instead; F 1s at 694.31 eV in HF gas (as given by Beach, 1985); O 1s at 539.9 eV in H2O gas (as given by Ozaki et al., 2016). ", "known_errors": "Our lab check was on OH, water and small molecules on oxides, half of them on TiO₂. r²SCAN missed 14 measured shifts between two lines of one element in one sample by 0.30 eV on average, or 11% of their mean size (HSE06 by 0.31 eV and PBEsol by 0.29 eV), and by 1.1 at most, and had the right sign in 14 of the 14 of 0.2 eV or more. It missed 4 distances between lines of unlike elements by 0.34 eV on average, or 0.16% (HSE06 by 0.26 eV and PBEsol by 0.53 eV), and by 0.5 at most. That met our own marks. It had no case like this one, with such a species on this sort of substrate, so these values' errors may be larger. A transition metal's own line in a compound is less sure: r²SCAN missed 6 measured shifts of Ti, Cr, Fe and Co between gases by 0.45 eV on average, or 18% (HSE06 by 0.30 eV). The scale of Hf and Al is set in a metallic crystal, and carries over to other materials less well. On such scales r²SCAN's binding energies of gases were off from measurements by -0.1 to +0.1 eV for Sn, -1.2 to -0.3 eV for Ti, -1.1 to -0.3 eV for Cr, +0.3 to +0.4 eV for Fe and +0.2 to +0.9 eV for Co (at most 0.3%), and no other element was tested. A distance between such a line and another element's has that error too, and shifts between like compounds should be surer. On the molecules by which we chose the PAW files, r²SCAN's shifts differed on average from those of all-electron PySCF, whose whole core relaxes, by 0.04 eV for Hf (2%; 3 molecules; 0.25 eV in the final-state part alone), 0.09 eV for Cl (3%; 7 molecules; 0.03 eV in the final-state part alone), 0.15 eV for Al (6%; 6 molecules; 0.09 eV in the final-state part alone), 0.03 eV for F (3%; 8 molecules; 0.01 eV in the final-state part alone) and 0.03 eV for O (2%; 8 molecules; 0.05 eV in the final-state part alone). In tests on a few insulators and semiconductors, a line moved by 0.03 eV on average and 0.16 at most with the holes twice as far apart, at the same coverage (21 holes, in PBEsol); by 0.03 eV on average and 0.10 at most with a thicker slab (9 holes, in PBEsol); by 0.01 eV on average and 0.08 at most with a finer k-mesh (15 holes, in PBEsol); by 0.03 eV on average and 0.13 at most with a cutoff of 600 eV and exact projectors (9 holes, in r²SCAN). Between our thin slabs of one compound, the distance of the substrate's own lines from each other varies by up to about 0.4 eV (0.7 in SrTiO₃). No shift of a surface species from a free molecule was checked against measurements, and such a one also has the error of the face's vacuum level. The lines are for this coverage, and include the field of the species in the other cells. In three PBEsol tests outside metals, a quarter of the coverage moved a line by 0.14 to 0.37 eV, or 14 to 27% of the species' change to the vacuum level. A line also depends on its structure: bonds 0.02 Å shorter moved one molecule's Hf 4f by 0.22 eV.", "substrate": {"about": "Its own lines are of a hole on one atom near the clean slab's middle, which is only 6 Å under its outermost atoms, moved by their initial-state shifts to the mean of that element's atoms there.", "binding_energy_eV": {"Al 2p3/2": {"r²SCAN": 84.35, "HSE06": 84.38, "PBEsol": 83.84}, "O 1s": {"r²SCAN": 541.15, "HSE06": 541.21, "PBEsol": 540.98}}, "electronic_permittivity_in_the_slab's_middle_in_r²SCAN": 3.1, "change_of_the_vacuum_level_from_the_clean_face's_in_r²SCAN_eV": -1.69}, "lines": [{"line": "Hf 4f7/2", "atom": "Hf1", "which_is": "Hf in Cl3Hf, bonded to 3 Cl, and to 2 F of the surface", "atoms_like_it_with_itself": 1, "bond_lengths_ang": {"Cl": [2.28, 2.29, 2.3], "surface F": [2.12, 2.19]}, "height_over_the_clean_face's_outermost_heavy_atom_ang": 1.7, "binding_energy_eV": {"r²SCAN": 26.29, "HSE06": 26.33, "PBEsol": 25.76}, "shifts": [{"from": "free HfCl4's Hf bonded to 4 Cl", "eV": {"r²SCAN": 2.02, "HSE06": 2.06, "PBEsol": 1.87}, "initial-state_part_in_r²SCAN_eV": 2.56, "final-state_part_in_r²SCAN_eV": -0.54}], "in_r²SCAN": {"bader_charge_without_and_with_the_hole_e": [2.44, 2.5], "species'_gain_of_bader_electrons_with_the_hole": 0.15, "correction_for_the_hole's_images_already_included_eV": 3.25}}, {"line": "Cl 2p3/2", "atom": "Cl2", "which_is": "Cl, bonded to Al of the surface", "atoms_like_it_with_itself": 1, "bond_lengths_ang": {"surface Al": [2.04]}, "height_over_the_clean_face's_outermost_heavy_atom_ang": 2.0, "binding_energy_eV": {"r²SCAN": 207.85, "HSE06": 207.88, "PBEsol": 207.74}, "shifts": [{"from": "free HfCl4's Cl bonded to Hf", "eV": {"r²SCAN": 1.72, "HSE06": 1.73, "PBEsol": 1.6}, "initial-state_part_in_r²SCAN_eV": 1.92, "final-state_part_in_r²SCAN_eV": -0.2}], "in_r²SCAN": {"bader_charge_without_and_with_the_hole_e": [-0.75, 0.08], "species'_gain_of_bader_electrons_with_the_hole": 0.16, "correction_for_the_hole's_images_already_included_eV": 3.17}}, {"line": "Cl 2p3/2", "atom": "Cl3", "which_is": "Cl in Cl3Hf, bonded to Hf", "atoms_like_it_with_itself": 3, "bond_lengths_ang": {"Hf": [2.29]}, "height_over_the_clean_face's_outermost_heavy_atom_ang": 2.3, "binding_energy_eV": {"r²SCAN": 207.48, "HSE06": 207.52, "PBEsol": 207.37}, "shifts": [{"from": "free HfCl4's Cl bonded to Hf", "eV": {"r²SCAN": 1.35, "HSE06": 1.37, "PBEsol": 1.23}, "initial-state_part_in_r²SCAN_eV": 2.04, "final-state_part_in_r²SCAN_eV": -0.69}], "in_r²SCAN": {"bader_charge_without_and_with_the_hole_e": [-0.54, 0.14], "species'_gain_of_bader_electrons_with_the_hole": 0.09, "range_of_the_like_atoms'_initial-state_shifts_from_this_one_eV": [-0.28, 0.05], "correction_for_the_hole's_images_already_included_eV": 3.26}}, {"line": "Al 2p3/2", "atom": "Al4", "which_is": "surface Al bonded to 3 F, and to Cl of the species", "atoms_like_it_with_itself": 1, "bond_lengths_ang": {"F": [1.63, 1.77, 1.9], "species Cl": [2.04]}, "height_over_the_clean_face's_outermost_heavy_atom_ang": 0.4, "binding_energy_eV": {"r²SCAN": 84.85, "HSE06": 84.9, "PBEsol": 84.42}, "shifts": [{"from": "the substrate's own line", "eV": {"r²SCAN": 0.5, "HSE06": 0.51, "PBEsol": 0.58}, "initial-state_part_in_r²SCAN_eV": -0.31, "final-state_part_in_r²SCAN_eV": 0.81}], "in_r²SCAN": {"bader_charge_without_and_with_the_hole_e": [2.48, 2.89], "correction_for_the_hole's_images_already_included_eV": 3.05}}, {"line": "F 1s", "atom": "F5", "which_is": "surface F bonded to Al, and to Hf of the species", "atoms_like_it_with_itself": 1, "bond_lengths_ang": {"Al": [1.73], "species Hf": [2.19]}, "height_over_the_clean_face's_outermost_heavy_atom_ang": -0.1, "binding_energy_eV": {"r²SCAN": 695.3, "HSE06": 695.27, "PBEsol": 695.02}, "in_r²SCAN": {"bader_charge_without_and_with_the_hole_e": [-0.83, -0.03], "correction_for_the_hole's_images_already_included_eV": 3.01}}, {"line": "F 1s", "atom": "F6", "which_is": "surface F bonded to Al, and to Hf of the species", "atoms_like_it_with_itself": 1, "bond_lengths_ang": {"Al": [1.75], "species Hf": [2.12]}, "height_over_the_clean_face's_outermost_heavy_atom_ang": -0.1, "binding_energy_eV": {"r²SCAN": 695.9, "HSE06": 695.87, "PBEsol": 695.59}, "in_r²SCAN": {"bader_charge_without_and_with_the_hole_e": [-0.81, -0.02], "correction_for_the_hole's_images_already_included_eV": 3.0}}, {"line": "O 1s", "atom": "O7", "which_is": "surface O bonded to 3 Al", "atoms_like_it_with_itself": 1, "bond_lengths_ang": {"Al": [1.77, 1.81, 1.84]}, "height_over_the_clean_face's_outermost_heavy_atom_ang": -2.4, "binding_energy_eV": {"r²SCAN": 539.95, "HSE06": 540.01, "PBEsol": 539.83}, "shifts": [{"from": "the substrate's own line", "eV": {"r²SCAN": -1.2, "HSE06": -1.2, "PBEsol": -1.15}, "initial-state_part_in_r²SCAN_eV": -1.55, "final-state_part_in_r²SCAN_eV": 0.35}], "in_r²SCAN": {"bader_charge_without_and_with_the_hole_e": [-1.62, -0.9], "correction_for_the_hole's_images_already_included_eV": 2.74}}, {"line": "O 1s", "atom": "O8", "which_is": "surface O bonded to 3 Al", "atoms_like_it_with_itself": 2, "bond_lengths_ang": {"Al": [1.76, 1.79, 1.84]}, "height_over_the_clean_face's_outermost_heavy_atom_ang": -2.5, "binding_energy_eV": {"r²SCAN": 540.37, "HSE06": 540.41, "PBEsol": 540.22}, "shifts": [{"from": "the substrate's own line", "eV": {"r²SCAN": -0.78, "HSE06": -0.79, "PBEsol": -0.76}, "initial-state_part_in_r²SCAN_eV": -1.15, "final-state_part_in_r²SCAN_eV": 0.37}], "in_r²SCAN": {"bader_charge_without_and_with_the_hole_e": [-1.63, -0.91], "correction_for_the_hole's_images_already_included_eV": 2.74}}, {"line": "F 1s", "atom": "F9", "which_is": "surface F bonded to 2 Al", "atoms_like_it_with_itself": 1, "bond_lengths_ang": {"Al": [1.82, 1.85]}, "height_over_the_clean_face's_outermost_heavy_atom_ang": -1.4, "binding_energy_eV": {"r²SCAN": 695.32, "HSE06": 695.29, "PBEsol": 695.03}, "in_r²SCAN": {"bader_charge_without_and_with_the_hole_e": [-0.87, -0.05], "correction_for_the_hole's_images_already_included_eV": 2.83}}, {"line": "F 1s", "atom": "F10", "which_is": "surface F bonded to 2 Al", "atoms_like_it_with_itself": 1, "bond_lengths_ang": {"Al": [1.77, 1.78]}, "height_over_the_clean_face's_outermost_heavy_atom_ang": -0.1, "binding_energy_eV": {"r²SCAN": 696.67, "HSE06": 696.63, "PBEsol": 696.37}, "in_r²SCAN": {"bader_charge_without_and_with_the_hole_e": [-0.86, -0.04], "correction_for_the_hole's_images_already_included_eV": 2.94}}], "agreement_of_the_functionals": {"shifts_whose_sign_they_agree_on": 6, "shifts_whose_sign_they_disagree_on": 0, "their_mean_span": "0.10 eV, or 8% of the shifts' mean size"}, "clean_face's_top_atoms'_binding_energies_in_r²SCAN_eV": ["F bonded to Al, 0.0 Å deep: 692.83", "Al bonded to 3 F and 3 O, 1.6 Å deep: 84.54", "O bonded to 4 Al, 2.4 Å deep: 541.37", "F bonded to 3 Al, 1.5 Å deep: 696.48", "Al bonded to 5 O and F, 3.2 Å deep: 84.65", "O bonded to 4 Al, 3.5 Å deep: 541.02"], "structure": {"about": "In Å, with z along the outward normal. The atoms with lines are numbered, and the rest of the species and the slab's nearest atoms follow.", "cell_ang": [[10.798, 0.0, 0.0], [0.674, 11.272, 0.0], [0.0, 0.0, 25.0]], "atoms": ["Hf1 0.00 0.00 0.00", "Cl2 0.87 -4.65 0.36", "Cl3 2.03 -0.83 0.68", "Al4 2.01 -4.31 -1.30", "F5 1.07 0.85 -1.71", "F6 -1.06 -0.62 -1.73", "O7 4.17 -1.94 -4.09", "O8 3.30 -4.63 -4.14", "F9 1.39 -1.29 -3.10", "F10 2.89 -5.76 -1.79", "Cl -1.46 -1.29 1.22", "Cl -0.38 2.11 0.79", "F 3.03 -3.06 -1.54", "Al 1.57 0.51 -3.34", "Al -1.56 -0.63 -3.40", "Al 3.36 -6.24 -3.43", "Al 3.91 -0.36 -4.83", "Al 4.63 -3.60 -4.74", "Al 5.73 -1.64 -3.23", "Al 1.59 -4.72 -4.82", "Al 0.72 -1.53 -4.81", "F 0.97 -4.22 -2.89", "O 2.10 -0.20 -5.15", "O -0.16 0.31 -4.08", "O 6.32 -2.47 -5.16", "F 5.67 -3.67 -3.08", "O 1.63 -6.54 -4.09", "F -2.66 0.82 -3.10", "O 5.76 0.06 -4.02", "O 1.63 -2.96 -5.27", "O -0.87 -2.23 -4.06", "F 5.13 -6.37 -3.07", "O 3.86 -7.04 -5.16", "F 3.39 0.48 -3.07", "O 2.17 -5.11 -6.54", "O 4.19 -3.26 -6.51"]}, "run_times": ["the ground state of a slab in VASP, in PBEsol and then r²SCAN and then HSE06, with its answer to a field (175 atoms): 2,693 s on 16 vCPUs (AMD EPYC).", "a core hole of a slab in VASP, in PBEsol and then r²SCAN and then HSE06, 10 runs (175 atoms): 1,113 to 2,312 s each on 16 vCPUs (AMD EPYC)."]}